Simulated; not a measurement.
{"formula": "TlOsOCl4", "space_group": "C2/m", "property": "refractive index and optical absorption", "method": {"name": "r²SCAN+rVV10 by independent particles, moved to HSE06's gap, without excitons, local fields, phonons or spin–orbit coupling", "program": "dft", "known_error": "We have no test on magnets, and in our tests on 54 other crystals with direct gaps over 1.2 eV, it missed the refractive index measured below the gap by 3% on average."}, "notes": ["Spin–orbit coupling, which is left out, may change the gap and this spectrum.", "The onsets share the error of HSE06's gap. In our one test on a magnet of a 4d or 5d metal HSE06's gap was about 2 eV wider than the measured one, and in 44 magnetic insulators of 3d metals it missed by 0.7 eV on average.", "The remaining notes are on the crystal's structure and ground state.", "The ground state's two gaps alone don't show whether spin–orbit coupling has inverted the bands.", "Without a U, the gap in r²SCAN+rVV10 of a compound with moments on an open d shell can be several times too narrow.", "The magnetic orders were compared without spin–orbit coupling, which is strong on Os, and can change which is lowest.", "r²SCAN+rVV10 can choose the wrong magnetic order, or give one to a crystal that really has none."], "caution": "The crystal's structure or ground state is in some doubt; see the notes after the results.", "structure": {"cell": {"a": 11.926, "b": 3.726, "c": 7.319, "beta": 108.94}, "sites": [["Tl", "2a", 0, 0, 0], ["Os", "2d", 0, 0.5, 0.5], ["O", "2c", 0, 0, 0.5], ["Cl", "4i", 0.3509, 0, 0.1975], ["Cl", "4i", 0.3588, 0, 0.6577]], "relaxed_in": "r²SCAN+rVV10", "starting_structure": "a guess, made by putting other elements into another crystal's structure, and relaxing or resizing it with learned potentials"}, "values": {"refractive_index_at_long_wavelengths": 3.11, "electronic_permittivity": 9.98, "refractive_index_at_589_nm": 3.63, "refractive_index_at_589_nm_by_polarisation": {"at 3° from b": 6.03, "at 11° from c": 2.5, "at 30° from a": 2.37}, "birefringence_at_long_wavelengths": 1.294, "birefringence_at_589_nm": 3.653, "abbe_number": null, "onset_of_direct_absorption_at_1_per_μm_eV": 1.09, "onset_above_band_gap_eV": 0.06, "onset_of_direct_absorption_at_10_per_μm_eV": 1.37, "direct_absorption_at_589_nm_per_μm": 76, "efficiency_of_an_ideal_solar_cell_0.5_μm_thick_by_direct_absorption_percent": 30.1}, "ground_state": {"method": "r²SCAN+rVV10", "program": "dft", "energy_above_hull_meV_per_atom": 0, "magnetic_order": "antiferromagnetic"}, "notes_on_the_results": {"notes": ["Every transition is moved up by 0.94 eV, which makes the least direct gap 1.09 eV, as in HSE06. The band gap in HSE06 is 1.03 eV, and without phonons nothing is absorbed between the two.", "The transition across r²SCAN+rVV10's least direct gap is weak: its Kane energy 2|p|²/m is 0.12 eV, as a mean over polarisations. The first transition at that point whose mean Kane energy is 1 eV or more lies 0.86 eV higher.", "Some polarisation reaches 1 per μm at 1.09 eV, and at 1.25 eV all of them do, a spread of 0.16 eV. The first polarisation lies at 27° from c and the last at 39° from a, 82° apart.", "Up to 8 eV, the mean ε₂, smoothed by 0.1 eV, has peaks of 27 at 2.1 eV, 3.6 at 3.0 eV, 2.0 at 3.9 eV and 6.5 at 7.5 eV.", "Light of 589 nm lies above the direct gap, so the index there is the real part of a complex one, which we haven't tested and which can change fast with the wavelength. The mean index doesn't rise from 656 nm to 486, where it is 4.19 and 1.54, so it has no Abbe number.", "The mean indices, the absorption, its onsets and the efficiency are from n and k averaged over the three principal polarisations, whose permittivities are the eigenvalues of the complex tensor. The electronic permittivity is the mean of those eigenvalues in the static limit, and so needn't be the mean index squared. At 589 nm the three polarisations have indices of 2.29, 2.57 and 6.03, and coefficients 4πk/λ of 7.4, 54 and 168 per μm. The principal polarisations aren't all linear here, so their indices differ from those of linear ones, which give the birefringence. The onsets that are given for single polarisations are for linear ones, which needn't be these. Where the polarisations differ much, a real film or powder can be far from their mean, depending on its grains' size and orientation. Strong transitions at lower photon energies push at least one polarisation's ε₁ near or below zero there. Local fields and those transitions' lifetimes would move and weaken that resonance, so the values at this wavelength are only rough.", "Sunlight (AM1.5G) offers 46.5 mA/cm² above the band gap of 1.03 eV, of which a film 500 nm thick on a mirror, with no reflection at its front, absorbs 44.1 by direct transitions. With only the radiative loss of a perfect absorber with that gap, a film's efficiency would be 30.1%. That is as uncertain as the absorption near the edge.", "The shift exceeds the gap that it corrects, so the strength of the absorption near the edge is uncertain. Where that absorption is strong, the index is uncertain too, even at long wavelengths. In a magnet one shift for all transitions is crude, and those within an ion's own shell, which colour many such crystals, are missing. Its magnetic order, with its orbitals, has less symmetry than the given structure, and so adds to any difference between polarisations. Domains, or warmth, would average that part out. Local fields would lower the index and the absorption most for light polarised perpendicular to its layers. In our tests on four layered semiconductors, that index less the one within the layers was 0.2 to 0.6 too high, so a large birefringence may be half the real one, and a small one many times too small or of the wrong sign. With Tl, spin–orbit coupling could lower the edge by anything from almost nothing to about 1.2 eV, and no value from this spectrum is corrected for that. If p, d or f levels of Tl and Os form a band edge, spin–orbit coupling mixes them, which can brighten a weak or forbidden transition, though not one that parity forbids, and can shrink the spread between polarisations.", "The remaining notes are on the crystal's structure and ground state.", "Against the structure on which the magnetic orders were first compared, the lowest one's relaxation strains the crystal by up to 1.2%."]}, "run_times": {"this_property": ["HSE06 single point with band energies (14 atoms, 36 k-points, bands at 8 k-points, spin-polarised): 72 s on 16 vCPUs (Intel Xeon).", "r²SCAN+rVV10 single point with independent-particle optics (14 atoms, 144 k-points, 72-point k-mesh for the optics, 131 bands, k·p interpolation between the k-points, spin-polarised): 43 s on 16 vCPUs (AMD EPYC).", "r²SCAN+rVV10 single point with independent-particle optics (14 atoms, 144 k-points, 1 k-point for the optics, 28 empty bands, spin-polarised): 66 s on 16 vCPUs (Intel Xeon).", "Together these used 48 vCPU-minutes."]}}